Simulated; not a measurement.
{"formula": "HfZrTiNi3PdAs4", "space_group": "Pm", "property": "band gap", "method": {"name": "HSE06, without phonons or spin–orbit coupling, but for the values that name the coupling", "program": "dft", "known_error": "In our tests HSE06 closed several narrow gaps, of up to 0.3 eV, and an optical one of 0.75 eV. A zero can also be false where the real crystal has a lower symmetry."}, "structure": {"cell": {"a": 6.336, "b": 3.768, "c": 7.364, "beta": 91.03}, "sites": [["Hf", "1a", 0, 0, 0], ["Zr", "1b", 0.0694, 0.5, 0.373], ["Ti", "1b", 0.5695, 0.5, 0.5004], ["Ni", "1a", 0.3957, 0, 0.2437], ["Ni", "1a", 0.8916, 0, 0.6276], ["Ni", "1b", 0.6864, 0.5, 0.1225], ["Pd", "1b", 0.1663, 0.5, 0.7515], ["As", "1a", 0.3051, 0, 0.5598], ["As", "1a", 0.7654, 0, 0.3136], ["As", "1b", 0.3127, 0.5, 0.0676], ["As", "1b", 0.7556, 0.5, 0.804]], "relaxed_in": "r²SCAN", "starting_structure": "a calculated one from the Open Quantum Materials Database"}, "values": {"band_gap_eV": 0.0, "band_gap_with_spin_orbit_eV": 0.0}, "ground_state": {"method": "r²SCAN", "program": "dft", "energy_above_hull_meV_per_atom": 32, "band_gap_eV": 0.0, "band_gap_with_spin_orbit_eV": 0.0, "magnetic_order": "none"}, "notes_on_the_results": {"notes": ["The valence and conduction bands overlap, by at least 0.37 eV.", "When HSE06 is made self-consistent with spin–orbit coupling, any gap is still under 0.05 eV."]}, "run_times": {"this_property": ["HSE06 single point with band energies (11 atoms, 105 k-points, bands at 16 k-points): 61 s on 16 vCPUs (Intel Xeon).", "HSE06+SOC single point with band energies (11 atoms, 105 k-points, bands at 3 k-points): 8.2 min on 32 vCPUs (Intel Xeon).", "Together these used 4.6 vCPU-hours."]}}